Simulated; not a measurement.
{"material": "Tl on InAlAs₂(110)", "family": "semiconductors under one contact", "design": {"semiconductor": "InAlAs2", "face": "(110)", "contact": "Tl"}, "name": "Tl on InAlAs₂(110)", "semiconductor": "InAlAs2", "semiconductor_face": "(110)", "contact": "Tl", "contact_structure": "hcp", "contact_space_group": "P6_3/mmc", "spin": "none, so any magnetic order is left out", "terminating_element": null, "segregated_element": null, "method": "Periodic cells of alternating semiconductor and contact, each with two interfaces and its own orientation of the contact, which takes the strain. The learned potential PET-MAD chose each cell's endings and arrangement. Our DFT code then relaxed all but the semiconductor's middle in r²SCAN (PAW, 480 eV). A barrier joins r²SCAN's Fermi level to the bulk's HSE06 band edges through the electrostatic potential in that middle, with spin–orbit coupling in the valence edge. It and the interface energy are means of the cell's two interfaces. The interface energy is against the bulk semiconductor and the strained contact, whose strain energy is the learned potential's, at the chemical potentials given, which are in the middle of any range that is left free, and against the pure element for any added atoms. That with no reservoir has each cell at the potentials that favour it least, of those that the two crystals allow with the difference between the two mixed elements held as given. A relaxation has settled once its forces are under 0.12 eV/Å and the next step promises under 0.03 eV, or once they are under 0.35 eV/Å and two steps have gained under 0.03 eV.", "check_against_measurements": {"summary": "The calculated electron barriers were compared with 84 published values, for cleanly laid metals and a few silicides on 16 semiconductors, and their difference between two semiconductors under one contact was 0.42 eV off (root mean square), or 0.38 eV without two partly finished cases. Diamond, SiC, GaN and ZnO were then set aside, as their barriers had been 0.6 to 1.2 eV off in separate checks of changing the contact, and on the other eleven it was 0.30 eV off, against 0.58 eV for predicting none, with barriers that were 0.16 eV too low on average, and nearly 0.4 eV on ZnS, ZnTe and CdTe. The difference between two contacts on one III–V crystal was worse than predicting none, and so was that between two nitrides or other such compounds on Si or Ge. On Ge, counting a later comparison, six of the seven contacts that were calculated under 0.35 eV measure 0.49 to 0.60. The ordered alloys, InAs, GaSb, AlSb, AlP, BP, BAs, BeTe, CdSe, the polar faces of CdS, compound contacts on any of these but Si and Ge, hole barriers, interface energies and the effect of changing the face are unchecked.", "properties": {"electron barrier": {"bar": "missed, with an error in a change of 0.42 eV, against a bar of 0.40 and 1.50 for predicting no change, once two partly finished cases are counted", "least_change_taken_as_resolved": "0.45 eV"}}, "failed": {"a barrier's change between two contacts on one III–V crystal": "an error in a change of 0.22 eV, against a bar of 0.40 and 0.17 for predicting no change", "a barrier's change between two nitrides or other such compounds on Si or Ge": "an error in a change of 0.36 eV, against a bar of 0.40 and 0.26 for predicting no change"}}, "notes": ["arsenic's chemical potential is against its layers as r²SCAN relaxed them, which lie much further apart than in grey arsenic", "every interface is clean and at 0 K; the search lets the outer 3 to 4 Å of each crystal mix, which for a reactive metal can take up most or all of the contact, as that may be only 11 Å thick", "the search is short and can miss the lowest arrangement, and the barriers have no image lowering or band bending", "the k-mesh is shifted to leave out the zone's centre, so states at a band's very edge aren't sampled; a negative barrier means that the Fermi level lies in the band, and its size is rough", "VASP supplied the band edges' small steps from the k-mesh to the true extrema, and the spin–orbit shift", "the two mixed elements' chemical potentials differ as the energies of formation of InAs and AlAs do, or as nearly as the contact allows", "InAlAs₂ is an ordered crystal, which stands for the alloy with equal parts"], "caution": "Some of these results are doubtful; see the notes after them.", "electron_barrier_eV": 0.68, "hole_barrier_eV": 0.68, "hse06_band_gap_eV": 1.36, "interface_energy_J_per_m2": 0.51, "interface_energy_with_no_reservoir_J_per_m2": 0.51, "values_are": "means over the cells", "cells_without_a_result": 0, "barrier_standard_error_eV": 0.1, "barrier_standard_error_is": "from the 0.14 eV by which such a contact's cells usually scatter", "chemical_potentials_against_the_elements_eV": {"In": -0.37, "Al": -0.85, "As": -0.37, "Tl": 0.0}, "cells": [{"contact_face": "(0001)", "contact_strains_percent": [-3.6, -5.9], "area_angstrom2": 98.1, "formula": "Al24As52In28Tl60", "electron_barrier_eV": 0.67, "hole_barrier_eV": 0.69, "interface_energy_J_per_m2": 0.51, "k_mesh": [4, 2, 1], "largest_force_eV_per_angstrom": 0.037, "relaxation_settled": true, "thickest_mixed_layer_angstrom": 0.0, "contact_atoms": 60, "contact_atoms_over_3.6_angstrom_from_the_semiconductors": 42, "structure_from_the_learned_potential": {"lattice_angstrom": [[0.0, 5.901, 0.0], [-16.622, 0.0, 0.0], [0.493, 2.862, 45.899]], "species": ["Tl", "Tl", "Tl", "Tl", "Tl", "Tl", "Tl", "Tl", "Tl", "Tl", "Tl", "Tl", "Tl", "Tl", "Tl", "Tl", "Tl", "Tl", "Tl", "Tl", "As", "As", "As", "As", "In", "In", "In", "In", "Al", "Al", "Al", "Al", "As", "As", "As", "As", "As", "As", "As", "As", "In", "In", "In", "In", "Al", "Al", "Al", "Al", "As", "As", "As", "As", "As", "As", "As", "As", "In", "In", "In", "In", "Al", "As", "Al", "As", "Al", "As", "Al", "As", "As", "As", "As", "As", "In", "In", "In", "In", "Al", "As", "Al", "As", "Al", "As", "Al", "As", "As", "As", "As", "As", "In", "In", "In", "In", "Al", "As", "Al", "As", "Al", "As", "Al", "As", "As", "As", "As", "As", "In", "In", "In", "In", "Al", "Al", "Al", "Al", "As", "As", "As", "As", "As", "As", "As", "As", "In", "In", "In", "In", "Tl", "Tl", "Tl", "Tl", "Tl", "Tl", "Tl", "Tl", "Tl", "Tl", "Tl", "Tl", "Tl", "Tl", "Tl", "Tl", "Tl", "Tl", "Tl", "Tl", "Tl", "Tl", "Tl", "Tl", "Tl", "Tl", "Tl", "Tl", "Tl", "Tl", "Tl", "Tl", "Tl", "Tl", "Tl", "Tl", "Tl", "Tl", "Tl", "Tl"], "cartesian_positions_angstrom": [[-13.654, 3.797, -20.075], [-10.326, 3.599, -20.027], [-0.338, 4.374, -20.05], [-7.019, 4.09, -20.063], [-3.679, 4.537, -20.065], [-5.843, 1.218, -18.665], [-2.546, 1.54, -18.556], [-9.177, 0.677, -18.61], [-15.858, 1.301, -18.583], [-12.533, 0.767, -18.631], [-5.155, 4.17, -16.921], [-1.862, 4.446, -16.941], [-8.471, 3.691, -16.775], [-15.176, 4.151, -16.913], [-11.822, 3.723, -16.826], [-7.096, 0.763, -15.578], [-0.388, 1.202, -15.392], [-13.722, 0.856, -15.549], [-10.415, 0.606, -15.499], [-3.828, 1.185, -15.373], [-4.156, 4.648, -13.588], [-8.308, 4.641, -13.553], [0.017, 4.672, -13.591], [-12.455, 4.669, -13.566], [-6.233, 2.988, -13.554], [-2.064, 3.057, -13.435], [-14.53, 3.029, -13.509], [-10.391, 3.0, -13.547], [-4.162, 5.869, -11.435], [-8.303, 5.889, -11.422], [0.015, 5.877, -11.43], [-12.456, 5.892, -11.422], [-6.225, 1.346, -11.469], [-2.073, 1.327, -11.442], [-10.381, 1.353, -11.461], [-14.538, 1.351, -11.459], [-8.305, 4.557, -9.341], [-4.152, 4.552, -9.345], [0.005, 4.552, -9.344], [-12.462, 4.56, -9.343], [-6.231, 2.949, -9.368], [-2.076, 2.949, -9.353], [-10.386, 2.958, -9.362], [-14.539, 2.953, -9.359], [-4.156, 5.9, -7.267], [-8.31, 5.904, -7.264], [0.003, 5.9, -7.267], [-12.465, 5.904, -7.264], [-6.231, 1.348, -7.283], [-2.076, 1.343, -7.276], [-10.387, 1.349, -7.282], [-14.543, 1.347, -7.28], [-12.467, 4.554, -5.194], [-8.311, 4.554, -5.194], [-4.156, 4.554, -5.194], [0.0, 4.554, -5.194], [-14.545, 2.951, -5.194], [-10.389, 2.951, -5.194], [-6.233, 2.951, -5.194], [-2.078, 2.951, -5.194], [-12.467, 0.0, -3.117], [-14.545, 1.348, -3.117], [-8.311, 0.0, -3.117], [-10.389, 1.348, -3.117], [-4.156, 0.0, -3.117], [-6.233, 1.348, -3.117], [0.0, 0.0, -3.117], [-2.078, 1.348, -3.117], [-12.467, 4.554, -1.039], [-8.311, 4.554, -1.039], [-4.156, 4.554, -1.039], [0.0, 4.554, -1.039], [-14.545, 2.951, -1.039], [-10.389, 2.951, -1.039], [-6.233, 2.951, -1.039], [-2.078, 2.951, -1.039], [-12.467, 0.0, 1.039], [-14.545, 1.348, 1.039], [-8.311, 0.0, 1.039], [-10.389, 1.348, 1.039], [-4.156, 0.0, 1.039], [-6.233, 1.348, 1.039], [0.0, 0.0, 1.039], [-2.078, 1.348, 1.039], [-12.467, 4.554, 3.117], [-8.311, 4.554, 3.117], [-4.156, 4.554, 3.117], [0.0, 4.554, 3.117], [-14.545, 2.951, 3.117], [-10.389, 2.951, 3.117], [-6.233, 2.951, 3.117], [-2.078, 2.951, 3.117], [-12.467, 0.0, 5.194], [-14.545, 1.348, 5.194], [-8.311, 0.0, 5.194], [-10.389, 1.348, 5.194], [-4.156, 0.0, 5.194], [-6.233, 1.348, 5.194], [0.0, 0.0, 5.194], [-2.078, 1.348, 5.194], [-12.466, 4.555, 7.269], [-8.312, 4.553, 7.273], [-0.004, 4.553, 7.267], [-4.157, 4.551, 7.272], [-10.39, 2.95, 7.276], [-14.547, 2.955, 7.273], [-6.235, 2.947, 7.276], [-2.082, 2.945, 7.282], [-12.476, 5.892, 9.346], [-8.323, 5.874, 9.363], [-16.629, 5.888, 9.344], [-4.149, 5.864, 9.364], [-10.392, 1.346, 9.376], [-14.552, 1.351, 9.372], [-2.085, 1.342, 9.384], [-6.234, 1.326, 9.368], [-12.476, 4.68, 11.495], [-4.149, 4.65, 11.523], [-8.325, 4.674, 11.527], [-16.622, 4.649, 11.479], [-14.539, 3.016, 11.432], [-6.245, 3.058, 11.353], [-2.073, 2.994, 11.453], [-10.406, 3.04, 11.407], [-11.167, 0.917, 13.504], [-14.481, 0.667, 13.425], [-4.457, 1.215, 13.316], [-1.189, 0.792, 13.496], [-7.886, 1.229, 13.356], [-13.04, 3.807, 14.716], [-9.684, 4.191, 14.82], [-16.404, 3.702, 14.669], [-6.378, 4.467, 14.875], [-3.09, 4.186, 14.853], [-12.392, 6.744, 16.552], [-9.059, 7.225, 16.534], [-15.756, 6.556, 16.509], [-5.748, 7.458, 16.504], [-2.459, 7.121, 16.588], [-4.57, 4.523, 18.007], [-1.238, 4.04, 17.99], [-7.915, 4.369, 17.985], [-14.562, 3.564, 17.922], [-11.236, 3.873, 17.987], [-0.449, 6.945, 19.612], [-15.962, 3.878, 21.076], [-3.776, 7.498, 19.664], [-2.634, 4.514, 21.106], [-7.101, 7.362, 19.616], [-5.991, 4.476, 21.089], [-10.41, 6.816, 19.64], [-9.307, 3.919, 21.092], [-13.755, 6.466, 19.61], [-12.641, 3.49, 21.061], [-0.672, 4.369, 24.238], [-15.096, 6.769, 22.722], [-4.0, 4.494, 24.184], [-1.767, 7.421, 22.749], [-7.344, 3.996, 24.198], [-5.124, 7.434, 22.745], [-10.666, 3.492, 24.192], [-8.439, 6.881, 22.745], [-14.005, 3.735, 24.181], [-11.765, 6.429, 22.74]]}, "structure_relaxed_in_r2scan": {"lattice_angstrom": [[0.0, 5.901, 0.0], [-16.622, 0.0, 0.0], [1.533, 2.409, 45.936]], "species": ["Tl", "Tl", "Tl", "Tl", "Tl", "Tl", "Tl", "Tl", "Tl", "Tl", "Tl", "Tl", "Tl", "Tl", "Tl", "Tl", "Tl", "Tl", "Tl", "Tl", "As", "As", "As", "As", "In", "In", "In", "In", "Al", "Al", "Al", "Al", "As", "As", "As", "As", "As", "As", "As", "As", "In", "In", "In", "In", "Al", "Al", "Al", "Al", "As", "As", "As", "As", "As", "As", "As", "As", "In", "In", "In", "In", "Al", "As", "Al", "As", "Al", "As", "Al", "As", "As", "As", "As", "As", "In", "In", "In", "In", "Al", "As", "Al", "As", "Al", "As", "Al", "As", "As", "As", "As", "As", "In", "In", "In", "In", "Al", "As", "Al", "As", "Al", "As", "Al", "As", "As", "As", "As", "As", "In", "In", "In", "In", "Al", "Al", "Al", "Al", "As", "As", "As", "As", "As", "As", "As", "As", "In", "In", "In", "In", "Tl", "Tl", "Tl", "Tl", "Tl", "Tl", "Tl", "Tl", "Tl", "Tl", "Tl", "Tl", "Tl", "Tl", "Tl", "Tl", "Tl", "Tl", "Tl", "Tl", "Tl", "Tl", "Tl", "Tl", "Tl", "Tl", "Tl", "Tl", "Tl", "Tl", "Tl", "Tl", "Tl", "Tl", "Tl", "Tl", "Tl", "Tl", "Tl", "Tl"], "cartesian_positions_angstrom": [[-13.953, 4.184, -19.973], [-10.799, 3.179, -20.192], [-0.463, 4.955, -19.979], [-7.196, 4.068, -20.102], [-3.826, 4.708, -20.108], [-6.03, 1.109, -18.876], [-2.75, 1.676, -18.49], [-9.527, 0.071, -18.795], [-15.986, 1.698, -18.38], [-12.74, 1.001, -18.569], [-4.967, 4.017, -16.934], [-1.604, 4.554, -16.826], [-8.324, 3.279, -16.914], [-14.986, 4.429, -16.676], [-11.697, 3.847, -16.806], [-6.79, 0.514, -15.662], [-0.07, 1.336, -15.166], [-13.264, 1.035, -15.352], [-10.045, 0.617, -15.591], [-3.626, 1.056, -15.323], [-4.139, 4.618, -13.585], [-8.274, 4.606, -13.629], [0.008, 4.704, -13.582], [-12.462, 4.631, -13.595], [-6.201, 2.893, -13.657], [-2.043, 3.047, -13.404], [-14.559, 3.041, -13.4], [-10.368, 2.947, -13.602], [-4.166, 5.863, -11.429], [-8.282, 5.851, -11.472], [0.01, 5.89, -11.392], [-12.43, 5.868, -11.434], [-6.226, 1.344, -11.479], [-2.078, 1.33, -11.396], [-10.356, 1.337, -11.478], [-14.521, 1.33, -11.389], [-8.299, 4.551, -9.361], [-4.157, 4.546, -9.337], [0.01, 4.538, -9.326], [-12.439, 4.546, -9.342], [-6.231, 2.939, -9.389], [-2.08, 2.955, -9.335], [-10.364, 2.936, -9.387], [-14.52, 2.957, -9.331], [-4.161, 5.903, -7.269], [-8.304, 5.898, -7.279], [0.005, 5.904, -7.265], [-12.45, 5.902, -7.271], [-6.233, 1.355, -7.286], [-2.077, 1.343, -7.267], [-10.378, 1.354, -7.285], [-14.534, 1.342, -7.266], [-12.467, 4.554, -5.194], [-8.311, 4.554, -5.194], [-4.156, 4.554, -5.194], [0.0, 4.554, -5.194], [-14.545, 2.951, -5.194], [-10.389, 2.951, -5.194], [-6.233, 2.951, -5.194], [-2.078, 2.951, -5.194], [-12.467, 0.0, -3.117], [-14.545, 1.348, -3.117], [-8.311, 0.0, -3.117], [-10.389, 1.348, -3.117], [-4.156, 0.0, -3.117], [-6.233, 1.348, -3.117], [0.0, 0.0, -3.117], [-2.078, 1.348, -3.117], [-12.467, 4.554, -1.039], [-8.311, 4.554, -1.039], [-4.156, 4.554, -1.039], [0.0, 4.554, -1.039], [-14.545, 2.951, -1.039], [-10.389, 2.951, -1.039], [-6.233, 2.951, -1.039], [-2.078, 2.951, -1.039], [-12.467, 0.0, 1.039], [-14.545, 1.348, 1.039], [-8.311, 0.0, 1.039], [-10.389, 1.348, 1.039], [-4.156, 0.0, 1.039], [-6.233, 1.348, 1.039], [0.0, 0.0, 1.039], [-2.078, 1.348, 1.039], [-12.467, 4.554, 3.117], [-8.311, 4.554, 3.117], [-4.156, 4.554, 3.117], [0.0, 4.554, 3.117], [-14.545, 2.951, 3.117], [-10.389, 2.951, 3.117], [-6.233, 2.951, 3.117], [-2.078, 2.951, 3.117], [-12.467, 0.0, 5.194], [-14.545, 1.348, 5.194], [-8.311, 0.0, 5.194], [-10.389, 1.348, 5.194], [-4.156, 0.0, 5.194], [-6.233, 1.348, 5.194], [0.0, 0.0, 5.194], [-2.078, 1.348, 5.194], [-12.488, 4.548, 7.27], [-8.325, 4.544, 7.264], [-0.012, 4.544, 7.262], [-4.162, 4.549, 7.263], [-10.41, 2.954, 7.268], [-14.562, 2.938, 7.29], [-6.239, 2.956, 7.267], [-2.088, 2.941, 7.291], [-12.498, 5.867, 9.366], [-8.327, 5.893, 9.339], [-16.654, 5.861, 9.356], [-4.154, 5.868, 9.356], [-10.417, 1.339, 9.336], [-14.575, 1.333, 9.379], [-2.094, 1.346, 9.379], [-6.241, 1.34, 9.337], [-12.48, 4.635, 11.536], [-4.173, 4.651, 11.527], [-8.334, 4.725, 11.542], [-16.666, 4.61, 11.496], [-14.573, 2.962, 11.479], [-6.274, 3.083, 11.329], [-2.123, 2.904, 11.546], [-10.38, 3.038, 11.367], [-11.648, 1.005, 13.386], [-14.913, 0.595, 13.419], [-4.794, 1.1, 13.341], [-1.629, 0.447, 13.492], [-8.276, 1.381, 13.132], [-13.366, 3.805, 14.727], [-10.029, 4.307, 14.718], [-16.78, 3.218, 14.661], [-6.838, 4.668, 14.835], [-3.477, 4.004, 14.836], [-12.468, 6.758, 16.547], [-9.169, 7.406, 16.464], [-15.843, 5.939, 16.482], [-5.867, 7.758, 16.589], [-2.58, 7.049, 16.712], [-4.689, 4.81, 18.042], [-1.423, 4.027, 17.96], [-8.065, 4.708, 18.076], [-14.635, 3.025, 17.89], [-11.285, 3.974, 17.959], [-0.287, 7.162, 19.499], [-15.908, 4.076, 21.08], [-3.788, 7.951, 19.763], [-2.456, 5.129, 21.006], [-7.111, 7.652, 19.753], [-5.845, 4.743, 21.21], [-10.38, 6.981, 19.724], [-9.233, 4.077, 21.201], [-13.708, 5.985, 19.586], [-12.649, 3.112, 21.021], [-0.038, 4.627, 24.354], [-14.702, 6.959, 22.714], [-3.307, 4.472, 24.105], [-1.3, 7.766, 22.773], [-6.931, 3.888, 24.275], [-4.735, 7.664, 22.923], [-10.382, 2.82, 24.074], [-8.048, 6.885, 22.87], [-13.528, 3.828, 24.283], [-11.552, 5.945, 22.698]]}}, {"contact_face": "(10-10)", "contact_strains_percent": [5.9, -5.9], "area_angstrom2": 98.1, "formula": "Al24As52In28Tl45", "electron_barrier_eV": 0.69, "hole_barrier_eV": 0.67, "interface_energy_J_per_m2": 0.52, "k_mesh": [4, 2, 1], "largest_force_eV_per_angstrom": 0.064, "relaxation_settled": true, "thickest_mixed_layer_angstrom": 0.0, "contact_atoms": 45, "contact_atoms_over_3.6_angstrom_from_the_semiconductors": 27, "structure_from_the_learned_potential": {"lattice_angstrom": [[0.0, 5.901, 0.0], [-16.622, 0.0, 0.0], [1.695, -0.01, 41.303]], "species": ["Tl", "Tl", "Tl", "Tl", "Tl", "Tl", "Tl", "Tl", "Tl", "Tl", "Tl", "Tl", "Tl", "Tl", "Tl", "As", "As", "As", "As", "In", "In", "In", "In", "Al", "Al", "Al", "Al", "As", "As", "As", "As", "As", "As", "As", "As", "In", "In", "In", "In", "Al", "Al", "Al", "Al", "As", "As", "As", "As", "As", "As", "As", "As", "In", "In", "In", "In", "Al", "As", "Al", "As", "Al", "As", "Al", "As", "As", "As", "As", "As", "In", "In", "In", "In", "Al", "As", "Al", "As", "Al", "As", "Al", "As", "As", "As", "As", "As", "In", "In", "In", "In", "Al", "As", "Al", "As", "Al", "As", "Al", "As", "As", "As", "As", "As", "In", "In", "In", "In", "Al", "Al", "Al", "Al", "As", "As", "As", "As", "As", "As", "As", "As", "In", "In", "In", "In", "Tl", "Tl", "Tl", "Tl", "Tl", "Tl", "Tl", "Tl", "Tl", "Tl", "Tl", "Tl", "Tl", "Tl", "Tl", "Tl", "Tl", "Tl", "Tl", "Tl", "Tl", "Tl", "Tl", "Tl", "Tl", "Tl", "Tl", "Tl", "Tl", "Tl"], "cartesian_positions_angstrom": [[-5.322, 1.022, -18.654], [-8.68, 0.954, -18.612], [-12.028, 1.2, -18.589], [-2.002, 1.327, -18.632], [1.28, 1.376, -18.541], [-14.544, 4.297, -16.976], [-1.22, 4.292, -16.962], [-4.545, 3.974, -16.844], [-11.226, 4.069, -16.935], [-7.881, 3.874, -16.83], [-6.525, 0.776, -15.572], [-9.83, 0.823, -15.548], [-13.119, 1.061, -15.452], [-3.244, 0.941, -15.537], [0.1, 1.208, -15.348], [-12.448, 4.656, -13.584], [-8.302, 4.683, -13.572], [-16.611, 4.648, -13.591], [-4.144, 4.65, -13.568], [-14.528, 3.037, -13.461], [-2.071, 3.012, -13.508], [-10.363, 3.032, -13.5], [-6.233, 3.031, -13.521], [-12.453, 5.874, -11.431], [-4.147, 5.887, -11.428], [-16.619, 5.864, -11.433], [-8.298, 5.897, -11.424], [-14.538, 1.328, -11.448], [-10.383, 1.349, -11.454], [-6.219, 1.356, -11.462], [-2.064, 1.338, -11.456], [-12.461, 4.553, -9.344], [-8.305, 4.561, -9.345], [-4.148, 4.557, -9.345], [-16.615, 4.549, -9.342], [-14.54, 2.946, -9.356], [-2.073, 2.949, -9.362], [-6.228, 2.957, -9.361], [-10.382, 2.955, -9.357], [-12.464, 5.902, -7.266], [-16.621, 5.9, -7.267], [-8.308, 5.904, -7.265], [-4.154, 5.903, -7.265], [-14.542, 1.343, -7.277], [-10.386, 1.347, -7.28], [-6.229, 1.349, -7.282], [-2.075, 1.346, -7.28], [-12.467, 4.554, -5.194], [-8.311, 4.554, -5.194], [-4.156, 4.554, -5.194], [0.0, 4.554, -5.194], [-14.545, 2.951, -5.194], [-10.389, 2.951, -5.194], [-6.233, 2.951, -5.194], [-2.078, 2.951, -5.194], [-12.467, 0.0, -3.117], [-14.545, 1.348, -3.117], [-8.311, 0.0, -3.117], [-10.389, 1.348, -3.117], [-4.156, 0.0, -3.117], [-6.233, 1.348, -3.117], [0.0, 0.0, -3.117], [-2.078, 1.348, -3.117], [-12.467, 4.554, -1.039], [-8.311, 4.554, -1.039], [-4.156, 4.554, -1.039], [0.0, 4.554, -1.039], [-14.545, 2.951, -1.039], [-10.389, 2.951, -1.039], [-6.233, 2.951, -1.039], [-2.078, 2.951, -1.039], [-12.467, 0.0, 1.039], [-14.545, 1.348, 1.039], [-8.311, 0.0, 1.039], [-10.389, 1.348, 1.039], [-4.156, 0.0, 1.039], [-6.233, 1.348, 1.039], [0.0, 0.0, 1.039], [-2.078, 1.348, 1.039], [-12.467, 4.554, 3.117], [-8.311, 4.554, 3.117], [-4.156, 4.554, 3.117], [0.0, 4.554, 3.117], [-14.545, 2.951, 3.117], [-10.389, 2.951, 3.117], [-6.233, 2.951, 3.117], [-2.078, 2.951, 3.117], [-12.467, 0.0, 5.194], [-14.545, 1.348, 5.194], [-8.311, 0.0, 5.194], [-10.389, 1.348, 5.194], [-4.156, 0.0, 5.194], [-6.233, 1.348, 5.194], [0.0, 0.0, 5.194], [-2.078, 1.348, 5.194], [-16.625, 4.547, 7.267], [-12.47, 4.554, 7.272], [-4.157, 4.554, 7.271], [-8.313, 4.558, 7.273], [-6.236, 2.952, 7.274], [-14.548, 2.946, 7.276], [-2.082, 2.946, 7.277], [-10.392, 2.954, 7.272], [-0.006, 5.86, 9.358], [-12.471, 5.88, 9.357], [-4.164, 5.878, 9.357], [-8.319, 5.901, 9.35], [-14.555, 1.33, 9.37], [-6.234, 1.352, 9.378], [-2.078, 1.33, 9.371], [-10.401, 1.353, 9.375], [-16.63, 4.656, 11.521], [-12.477, 4.654, 11.503], [-4.16, 4.659, 11.509], [-8.321, 4.695, 11.501], [-14.553, 3.026, 11.39], [-2.087, 3.029, 11.39], [-10.384, 3.044, 11.41], [-6.258, 3.053, 11.405], [-6.662, 6.777, 13.501], [-9.96, 0.854, 13.509], [-3.373, 1.021, 13.421], [-16.618, 1.248, 13.283], [-13.236, 1.044, 13.43], [-8.593, 3.933, 14.718], [-5.248, 4.073, 14.812], [-11.923, 4.082, 14.786], [-1.92, 4.239, 14.886], [-15.242, 4.362, 14.868], [-7.849, 6.887, 16.556], [-4.498, 7.084, 16.533], [-14.511, 7.314, 16.535], [-1.17, 7.218, 16.472], [-11.201, 7.025, 16.583], [-6.7, 3.973, 18.044], [-10.019, 4.035, 18.034], [-13.341, 4.319, 18.048], [-16.673, 4.311, 18.028], [-3.379, 4.179, 18.042], [-5.733, 6.924, 19.624], [-9.08, 6.949, 19.621], [-12.408, 7.236, 19.65], [-15.706, 7.274, 19.608], [-2.388, 7.161, 19.583], [-8.071, 3.954, 21.169], [-11.393, 4.216, 21.174], [-14.72, 4.33, 21.178], [-1.432, 4.226, 21.164], [-4.753, 3.971, 21.184]]}, "structure_relaxed_in_r2scan": {"lattice_angstrom": [[0.0, 5.901, 0.0], [-16.622, 0.0, 0.0], [2.413, -0.278, 41.383]], "species": ["Tl", "Tl", "Tl", "Tl", "Tl", "Tl", "Tl", "Tl", "Tl", "Tl", "Tl", "Tl", "Tl", "Tl", "Tl", "As", "As", "As", "As", "In", "In", "In", "In", "Al", "Al", "Al", "Al", "As", "As", "As", "As", "As", "As", "As", "As", "In", "In", "In", "In", "Al", "Al", "Al", "Al", "As", "As", "As", "As", "As", "As", "As", "As", "In", "In", "In", "In", "Al", "As", "Al", "As", "Al", "As", "Al", "As", "As", "As", "As", "As", "In", "In", "In", "In", "Al", "As", "Al", "As", "Al", "As", "Al", "As", "As", "As", "As", "As", "In", "In", "In", "In", "Al", "As", "Al", "As", "Al", "As", "Al", "As", "As", "As", "As", "As", "In", "In", "In", "In", "Al", "Al", "Al", "Al", "As", "As", "As", "As", "As", "As", "As", "As", "In", "In", "In", "In", "Tl", "Tl", "Tl", "Tl", "Tl", "Tl", "Tl", "Tl", "Tl", "Tl", "Tl", "Tl", "Tl", "Tl", "Tl", "Tl", "Tl", "Tl", "Tl", "Tl", "Tl", "Tl", "Tl", "Tl", "Tl", "Tl", "Tl", "Tl", "Tl", "Tl"], "cartesian_positions_angstrom": [[-5.563, 1.165, -18.759], [-8.918, 1.101, -18.611], [-12.201, 1.411, -18.564], [-2.156, 1.606, -18.651], [1.11, 1.489, -18.493], [-14.418, 4.326, -16.904], [-1.098, 4.359, -16.92], [-4.474, 3.915, -16.86], [-11.117, 4.163, -16.876], [-7.801, 3.875, -16.812], [-6.331, 0.761, -15.646], [-9.54, 0.825, -15.482], [-12.83, 1.139, -15.338], [-3.126, 0.846, -15.528], [0.179, 1.198, -15.26], [-12.469, 4.638, -13.609], [-8.327, 4.642, -13.589], [-16.612, 4.631, -13.607], [-4.135, 4.627, -13.598], [-14.537, 3.009, -13.449], [-2.068, 2.985, -13.482], [-10.389, 2.986, -13.493], [-6.238, 2.983, -13.576], [-12.456, 5.853, -11.431], [-4.159, 5.861, -11.44], [-16.625, 5.852, -11.428], [-8.302, 5.867, -11.434], [-14.54, 1.312, -11.419], [-10.386, 1.329, -11.428], [-6.228, 1.344, -11.473], [-2.074, 1.319, -11.427], [-12.463, 4.534, -9.339], [-8.303, 4.542, -9.344], [-4.156, 4.542, -9.346], [-16.618, 4.53, -9.34], [-14.538, 2.934, -9.352], [-2.079, 2.94, -9.357], [-6.229, 2.935, -9.378], [-10.38, 2.942, -9.356], [-12.463, 5.898, -7.272], [-16.623, 5.897, -7.273], [-8.306, 5.898, -7.273], [-4.158, 5.898, -7.274], [-14.544, 1.34, -7.269], [-10.385, 1.344, -7.272], [-6.232, 1.35, -7.28], [-2.078, 1.344, -7.273], [-12.467, 4.554, -5.194], [-8.311, 4.554, -5.194], [-4.156, 4.554, -5.194], [0.0, 4.554, -5.194], [-14.545, 2.951, -5.194], [-10.389, 2.951, -5.194], [-6.233, 2.951, -5.194], [-2.078, 2.951, -5.194], [-12.467, 0.0, -3.117], [-14.545, 1.348, -3.117], [-8.311, 0.0, -3.117], [-10.389, 1.348, -3.117], [-4.156, 0.0, -3.117], [-6.233, 1.348, -3.117], [0.0, 0.0, -3.117], [-2.078, 1.348, -3.117], [-12.467, 4.554, -1.039], [-8.311, 4.554, -1.039], [-4.156, 4.554, -1.039], [0.0, 4.554, -1.039], [-14.545, 2.951, -1.039], [-10.389, 2.951, -1.039], [-6.233, 2.951, -1.039], [-2.078, 2.951, -1.039], [-12.467, 0.0, 1.039], [-14.545, 1.348, 1.039], [-8.311, 0.0, 1.039], [-10.389, 1.348, 1.039], [-4.156, 0.0, 1.039], [-6.233, 1.348, 1.039], [0.0, 0.0, 1.039], [-2.078, 1.348, 1.039], [-12.467, 4.554, 3.117], [-8.311, 4.554, 3.117], [-4.156, 4.554, 3.117], [0.0, 4.554, 3.117], [-14.545, 2.951, 3.117], [-10.389, 2.951, 3.117], [-6.233, 2.951, 3.117], [-2.078, 2.951, 3.117], [-12.467, 0.0, 5.194], [-14.545, 1.348, 5.194], [-8.311, 0.0, 5.194], [-10.389, 1.348, 5.194], [-4.156, 0.0, 5.194], [-6.233, 1.348, 5.194], [0.0, 0.0, 5.194], [-2.078, 1.348, 5.194], [-16.628, 4.535, 7.262], [-12.466, 4.543, 7.264], [-4.16, 4.54, 7.263], [-8.318, 4.543, 7.262], [-6.24, 2.942, 7.282], [-14.545, 2.946, 7.276], [-2.087, 2.94, 7.276], [-10.392, 2.936, 7.29], [-0.003, 5.861, 9.348], [-12.462, 5.868, 9.354], [-4.172, 5.855, 9.359], [-8.322, 5.866, 9.352], [-14.551, 1.324, 9.344], [-6.24, 1.332, 9.357], [-2.088, 1.318, 9.343], [-10.395, 1.347, 9.386], [-16.639, 4.654, 11.535], [-12.491, 4.634, 11.514], [-4.161, 4.635, 11.538], [-8.308, 4.642, 11.505], [-14.564, 3.013, 11.379], [-2.084, 3.019, 11.369], [-10.393, 2.98, 11.492], [-6.245, 2.982, 11.429], [-7.006, 6.699, 13.427], [-10.216, 0.704, 13.532], [-3.741, 1.123, 13.281], [-16.767, 1.25, 13.17], [-13.421, 0.912, 13.416], [-8.787, 3.792, 14.705], [-5.467, 4.116, 14.785], [-12.12, 3.961, 14.742], [-2.164, 4.259, 14.831], [-15.502, 4.374, 14.805], [-7.857, 6.877, 16.529], [-4.532, 7.23, 16.506], [-14.566, 7.504, 16.546], [-1.191, 7.273, 16.424], [-11.222, 7.075, 16.638], [-6.734, 4.035, 18.062], [-10.07, 4.119, 18.075], [-13.383, 4.487, 18.046], [-16.74, 4.393, 18.084], [-3.436, 4.388, 18.096], [-5.599, 7.034, 19.642], [-8.956, 7.066, 19.633], [-12.298, 7.387, 19.708], [-15.56, 7.268, 19.624], [-2.215, 7.372, 19.577], [-7.776, 3.974, 21.208], [-11.045, 4.283, 21.218], [-14.358, 4.284, 21.207], [-1.087, 4.296, 21.251], [-4.445, 3.961, 21.213]]}}], "notes_on_the_results": {"notes": ["in cells 1 and 2 the thin contact has sheared, changed its structure or lost its order, as most atoms in its middle have left its crystal's sites, and the interface energy includes what that gained"]}, "run_times": ["structure search with the learned potential PET-MAD, 2 runs (149 to 164 atoms): 647 to 731 s each on 16 vCPUs (AMD EPYC).", "r²SCAN relaxation in our DFT code (164 atoms): 447 s on 60 vCPUs (Intel Xeon).", "r²SCAN single point in our DFT code (164 atoms): 330 s on 60 vCPUs (Intel Xeon).", "r²SCAN relaxation in our DFT code (149 atoms): 659 s on 16 vCPUs (AMD EPYC).", "r²SCAN single point in our DFT code (149 atoms): 82 s on 60 vCPUs (Intel Xeon)."]}